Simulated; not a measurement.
{"material": "amorphous SiO₂/largely crystalline HfO₂ with an oxide layer of 75% Ta and 25% V", "family": "dipole layers between amorphous silica and largely crystalline hafnia", "design": {"dopant": "Ta", "codopant": "V", "share": 25}, "added_cations_1e14_per_cm2": {"Ta": 5.44, "V": 1.81}, "method": "Learned potentials made this structure. NEP89 quenched the two films, and PET-MAD relaxed them, and then, with every mass set to 25 u, melted the middle of the stack at 5000 K, held it at 3200 K for 4.5 ps, cooled it to 1400 K in 9 ps and then to 100 K, and relaxed it. r²SCAN at 500 eV (PAW, Γ point, dipole correction) then relaxed it for up to 12 steps, towards 0.12 eV/Å. Atoms tagged 0 stayed where the potentials put them, and those tagged 2 moved as one body. The undoped stacks' and crystalline oxides' values were calculated beforehand in the DFT code, with the same PAW files. A threshold shift is the vacuum step of a blank, which is the same stack with a layer of HfO₂, less this stack's.", "check_against_measurements": "This method missed its check: for six elements, differences between mean shifts were 0.32 V off, where 0.25 was allowed and predicting no change gives 0.44. That supports a large change's direction, and not its size. The other quantities are unchecked. No measured shift was compared for V.", "limits": "There is no silicon channel, gate metal or fixed charge, and the layer was put at the interface by hand. The potentials have no explicit long-range electrostatics. PET-MAD's energies favour large dipoles more than r²SCAN's do, so it probably exaggerates differences between layers. The slab's free faces can set its gap. The melt's height is fixed by an assumed volume for each oxide, which the added thickness mostly repeats.", "note": "This is one small glass. Its step scatters from glass to glass by 0.6 to 1.2 V, depending on the layer, so only the mean of many is a prediction. A state's shares are as the DFT code divides it among the atoms, and another division would give other shares.", "zero_of_the_shifts": "The blank only adds HfO₂ to HfO₂, which should shift nothing, yet its vacuum step lies 0.26 ± 0.05 V from that of the stack with no layer, for an unknown cause. So the zero of these shifts is unsure by about that much, and those from the blank were mostly more negative than the measured ones. This layer's mean shift is negative from the blank and positive from the stack with no layer, so the calculation doesn't show which way it moves a threshold.", "threshold_shift_of_all_cells_V": {"mean": -0.199, "standard_error": 0.051, "cells": 126, "mean_from_the_stack_with_no_layer": 0.058}, "r2SCAN": {"vacuum_step_hafnia_less_silica_eV": -1.317, "slab_gap_eV": 2.363, "highest_filled_state_shares": {"Si": 0.0, "O": 0.96, "Hf": 0.04, "Ta": 0.0, "V": 0.0}, "lowest_empty_state_shares": {"Si": 0.0, "O": 0.24, "Hf": 0.02, "Ta": 0.02, "V": 0.72}, "threshold_shift_V": -0.548, "largest_force_left_eV_per_angstrom": 0.105, "dopants": {"Ta": {"effective_coordination_number": 5.04, "oxygen_bond_angstrom": 1.932, "share_of_its_oxygens_on_Si": 0.3, "share_of_its_oxygens_on_Hf": 0.48}, "V": {"effective_coordination_number": 4.12, "oxygen_bond_angstrom": 1.764, "share_of_its_oxygens_on_Si": 0.0, "share_of_its_oxygens_on_Hf": 0.6}}, "Si_O_Si_bridges": 43, "oxygens_on_one_Si": 10, "O_O_bonds": 0}, "structure_from_the_learned_potentials": {"cell_angstrom": [10.5, 10.5, 30.0], "elements": "Si O O O O Si O Si O O O O O O O O Si O O O O Si Si O Si Si Si Si O O O O O O O O O Si O O O Si Si O O O Si O Si Si Si Si O O Si O O O O O O O Si Si O O Si Si O Si O O O O O O O Hf O O O O O O Hf Hf Hf Hf Hf Hf Hf O O Hf Hf Hf Hf Hf Hf Hf Hf Hf Hf O O O O O Hf O O O Hf O O Hf O O O O O O O O O O O O O Hf O O Hf O O O O O Hf O O O O O O Ta O O O O O O O O V O O V O Ta O O O Ta Ta O O O Ta Ta O O", "tags": "0000011001100101111111111000100010000001101111100111010010010100111111102211121211121211122221211111122122122111212211122212221222112222111221121111111111111111111111111111", "positions_angstrom": [[9.438, 1.567, 7.393], [3.667, 6.087, 7.552], [10.252, 8.343, 5.773], [7.912, 2.169, 7.546], [0.241, 3.894, 8.674], [9.868, 9.58, 11.877], [6.455, 3.127, 15.998], [0.986, 3.529, 7.301], [6.335, 0.138, 7.308], [5.199, 3.904, 13.454], [4.551, 0.963, 10.956], [3.45, 8.221, 9.076], [4.907, 9.695, 5.416], [1.415, 2.363, 10.627], [9.073, 8.654, 8.272], [9.982, 2.974, 13.168], [7.339, 10.468, 13.596], [6.129, 3.383, 11.191], [9.871, 8.364, 10.778], [3.71, 3.426, 10.3], [8.454, 9.806, 12.618], [6.048, 7.211, 10.811], [6.246, 4.48, 12.389], [3.396, 9.764, 12.452], [10.348, 5.014, 9.736], [6.342, 1.71, 7.663], [2.511, 9.424, 8.486], [1.383, 8.343, 5.976], [8.952, 3.333, 15.532], [2.467, 2.821, 7.423], [5.47, 8.047, 7.356], [5.261, 2.635, 6.847], [3.967, 8.174, 14.656], [9.355, 0.16, 6.612], [1.267, 4.969, 6.627], [10.402, 2.577, 6.537], [9.43, 6.233, 9.013], [3.481, 10.419, 5.828], [10.253, 1.352, 8.787], [1.812, 10.375, 9.591], [5.308, 6.507, 9.549], [2.72, 5.62, 6.306], [2.221, 3.752, 10.878], [5.981, 6.059, 11.953], [5.852, 2.002, 9.146], [5.368, 8.659, 11.172], [10.327, 2.955, 14.772], [7.583, 8.795, 6.027], [6.082, 9.27, 6.492], [5.033, 2.45, 10.443], [4.846, 10.091, 11.786], [8.975, 7.708, 9.582], [2.229, 6.995, 5.542], [10.24, 0.458, 11.147], [9.071, 9.065, 6.683], [2.196, 9.582, 5.257], [0.98, 4.059, 15.049], [1.453, 8.596, 7.582], [3.56, 4.339, 5.64], [7.529, 7.557, 10.27], [3.37, 10.364, 7.468], [5.782, 10.016, 17.327], [4.518, 7.212, 8.365], [3.714, 2.834, 6.326], [10.339, 5.503, 13.029], [9.401, 4.36, 10.878], [7.718, 2.288, 15.526], [9.337, 4.33, 12.501], [2.332, 4.146, 12.472], [0.723, 1.03, 10.023], [1.398, 5.112, 10.366], [3.457, 1.497, 5.396], [0.268, 9.762, 22.716], [3.773, 1.988, 22.924], [9.292, 5.498, 20.361], [9.085, 2.895, 21.11], [5.77, 5.759, 15.46], [7.271, 0.516, 24.305], [5.63, 2.429, 21.166], [7.267, 9.762, 22.718], [3.79, 7.09, 19.327], [4.644, 1.845, 18.375], [4.371, 1.512, 15.546], [5.519, 6.923, 24.736], [7.47, 6.547, 20.762], [3.771, 0.514, 24.304], [8.548, 3.906, 19.24], [7.108, 0.96, 20.842], [3.912, 6.04, 21.072], [2.019, 8.353, 23.201], [9.02, 3.106, 23.22], [9.018, 4.48, 24.69], [2.021, 1.666, 24.74], [9.735, 9.219, 19.715], [5.52, 8.353, 23.2], [0.11, 1.813, 20.323], [4.678, 3.583, 15.321], [3.238, 5.069, 18.009], [5.286, 8.596, 18.96], [5.514, 3.321, 19.393], [1.958, 7.883, 18.609], [7.269, 5.772, 24.315], [3.769, 5.773, 24.314], [5.962, 10.054, 20.163], [9.019, 6.922, 24.736], [5.518, 9.727, 24.668], [8.157, 9.434, 18.468], [2.018, 4.48, 24.689], [5.521, 3.105, 23.221], [1.516, 5.728, 18.847], [5.554, 7.364, 21.14], [1.189, 8.862, 20.1], [0.269, 5.772, 24.314], [2.014, 6.249, 21.346], [3.768, 4.513, 22.735], [0.27, 0.516, 24.304], [9.59, 9.569, 16.089], [3.821, 4.386, 19.913], [3.527, 9.392, 18.248], [0.269, 4.514, 22.734], [5.519, 4.481, 24.689], [7.27, 4.515, 22.734], [10.151, 7.529, 18.378], [0.27, 1.991, 22.925], [9.022, 9.725, 24.669], [2.018, 6.922, 24.734], [3.19, 3.714, 16.7], [3.77, 7.236, 22.919], [0.269, 7.236, 22.917], [9.02, 8.352, 23.201], [5.348, 4.904, 17.877], [8.793, 8.082, 21.066], [2.022, 3.105, 23.22], [9.021, 1.665, 24.742], [7.269, 7.236, 22.918], [7.272, 1.99, 22.926], [5.312, 7.566, 17.008], [7.987, 1.112, 16.629], [0.73, 4.911, 20.562], [5.523, 1.665, 24.743], [2.021, 9.728, 24.669], [8.12, 4.96, 17.6], [10.477, 3.345, 19.045], [3.765, 9.761, 22.716], [1.917, 7.164, 13.453], [0.737, 0.232, 16.691], [0.04, 0.504, 18.554], [6.854, 7.123, 18.911], [0.157, 6.751, 15.711], [1.577, 3.064, 21.048], [2.039, 10.12, 15.158], [7.788, 4.485, 12.924], [2.958, 6.74, 16.838], [5.945, 0.071, 12.829], [9.93, 7.808, 16.668], [0.223, 1.521, 15.384], [6.818, 4.736, 20.114], [4.247, 6.87, 15.633], [2.255, 1.08, 17.366], [7.618, 9.777, 16.705], [7.1, 9.512, 14.864], [8.074, 7.565, 16.5], [0.551, 9.341, 12.949], [1.638, 5.321, 13.767], [6.767, 6.147, 17.111], [7.326, 2.245, 19.194], [3.405, 5.451, 14.72], [7.668, 1.485, 14.103], [2.245, 9.021, 13.71], [4.092, 0.629, 17.158], [1.151, 8.856, 17.054], [9.1, 0.387, 20.738]]}, "structure_after_r2SCAN": {"cell_angstrom": [10.5, 10.5, 30.0], "elements": "Si O O O O Si O Si O O O O O O O O Si O O O O Si Si O Si Si Si Si O O O O O O O O O Si O O O Si Si O O O Si O Si Si Si Si O O Si O O O O O O O Si Si O O Si Si O Si O O O O O O O Hf O O O O O O Hf Hf Hf Hf Hf Hf Hf O O Hf Hf Hf Hf Hf Hf Hf Hf Hf Hf O O O O O Hf O O O Hf O O Hf O O O O O O O O O O O O O Hf O O Hf O O O O O Hf O O O O O O Ta O O O O O O O O V O O V O Ta O O O Ta Ta O O O Ta Ta O O", "tags": "0000011001100101111111111000100010000001101111100111010010010100111111102211121211121211122221211111122122122111212211122212221222112222111221121111111111111111111111111111", "positions_angstrom": [[9.438, 1.567, 7.393], [3.667, 6.087, 7.552], [10.252, 8.343, 5.773], [7.912, 2.169, 7.546], [0.241, 3.894, 8.674], [9.958, 9.529, 11.896], [6.613, 3.005, 16.117], [0.986, 3.529, 7.301], [6.335, 0.138, 7.308], [5.342, 3.871, 13.547], [4.686, 0.912, 11.104], [3.45, 8.221, 9.076], [4.907, 9.695, 5.416], [1.424, 2.355, 10.618], [9.073, 8.654, 8.272], [10.078, 2.86, 13.241], [7.472, 10.339, 13.725], [6.191, 3.325, 11.232], [9.903, 8.338, 10.773], [3.762, 3.34, 10.328], [8.584, 9.72, 12.72], [6.084, 7.168, 10.825], [6.353, 4.42, 12.428], [3.523, 9.703, 12.629], [10.393, 5.018, 9.75], [6.342, 1.71, 7.663], [2.511, 9.424, 8.486], [1.383, 8.343, 5.976], [9.106, 3.197, 15.624], [2.467, 2.821, 7.423], [5.47, 8.047, 7.356], [5.261, 2.635, 6.847], [4.032, 8.015, 14.875], [9.355, 0.16, 6.612], [1.267, 4.969, 6.627], [10.402, 2.577, 6.537], [9.43, 6.233, 9.013], [3.481, 10.419, 5.828], [10.253, 1.352, 8.787], [1.822, 10.376, 9.592], [5.31, 6.51, 9.558], [2.72, 5.62, 6.306], [2.273, 3.718, 10.869], [6.084, 5.987, 11.947], [5.846, 1.938, 9.16], [5.403, 8.6, 11.235], [10.465, 2.786, 14.846], [7.583, 8.795, 6.027], [6.082, 9.27, 6.492], [5.096, 2.384, 10.498], [4.948, 10.022, 11.917], [8.988, 7.707, 9.581], [2.229, 6.995, 5.542], [10.275, 0.425, 11.168], [9.071, 9.065, 6.683], [2.196, 9.582, 5.257], [1.159, 3.858, 15.092], [1.453, 8.596, 7.582], [3.56, 4.339, 5.64], [7.542, 7.563, 10.261], [3.37, 10.364, 7.468], [5.954, 9.831, 17.54], [4.518, 7.212, 8.365], [3.714, 2.834, 6.326], [10.447, 5.388, 13.179], [9.527, 4.366, 10.957], [7.873, 2.151, 15.657], [9.454, 4.241, 12.583], [2.41, 4.082, 12.472], [0.725, 1.021, 10.024], [1.473, 5.086, 10.343], [3.457, 1.497, 5.396], [0.441, 9.466, 22.995], [3.946, 1.692, 23.203], [9.461, 5.272, 20.653], [9.235, 2.629, 21.37], [5.829, 5.526, 15.731], [7.444, 0.22, 24.584], [5.796, 2.173, 21.435], [7.44, 9.466, 22.997], [3.954, 6.895, 19.585], [4.772, 1.697, 18.6], [4.575, 1.356, 15.751], [5.692, 6.626, 25.015], [7.621, 6.347, 21.014], [3.944, 0.218, 24.582], [8.705, 3.713, 19.517], [7.312, 0.748, 21.084], [4.07, 5.817, 21.332], [2.192, 8.057, 23.48], [9.193, 2.81, 23.499], [9.191, 4.184, 24.968], [2.194, 1.37, 25.019], [9.881, 8.983, 19.939], [5.693, 8.056, 23.479], [0.282, 1.585, 20.55], [4.847, 3.473, 15.421], [3.424, 4.899, 18.26], [5.43, 8.418, 19.156], [5.666, 3.111, 19.7], [2.117, 7.701, 18.835], [7.442, 5.476, 24.594], [3.942, 5.477, 24.593], [6.185, 9.834, 20.376], [9.192, 6.625, 25.014], [5.691, 9.431, 24.946], [8.393, 9.282, 18.61], [2.19, 4.184, 24.968], [5.694, 2.808, 23.5], [1.699, 5.517, 19.127], [5.72, 7.108, 21.439], [1.342, 8.695, 20.309], [0.442, 5.476, 24.592], [2.183, 6.034, 21.622], [3.941, 4.216, 23.014], [0.444, 0.22, 24.582], [9.732, 9.373, 16.243], [3.962, 4.169, 20.176], [3.686, 9.216, 18.471], [0.442, 4.218, 23.013], [5.692, 4.185, 24.968], [7.443, 4.218, 23.013], [10.307, 7.283, 18.606], [0.443, 1.695, 23.204], [9.196, 9.429, 24.947], [2.191, 6.626, 25.013], [3.44, 3.633, 16.861], [3.943, 6.94, 23.198], [0.442, 6.939, 23.196], [9.193, 8.055, 23.48], [5.533, 4.747, 18.217], [8.969, 7.855, 21.307], [2.195, 2.809, 23.499], [9.194, 1.368, 25.021], [7.442, 6.939, 23.196], [7.445, 1.694, 23.205], [5.462, 7.386, 17.204], [8.125, 0.965, 16.761], [0.898, 4.682, 20.838], [5.696, 1.369, 25.022], [2.194, 9.431, 24.948], [8.262, 4.765, 17.869], [10.631, 3.157, 19.324], [3.938, 9.465, 22.994], [2.009, 7.036, 13.559], [0.832, 0.072, 16.873], [0.216, 0.368, 18.752], [7.002, 6.942, 19.159], [0.297, 6.603, 15.934], [1.74, 2.817, 21.313], [2.004, 9.866, 15.282], [7.895, 4.401, 12.961], [3.091, 6.562, 17.074], [6.065, -0.088, 12.978], [10.056, 7.631, 16.909], [0.346, 1.367, 15.519], [6.975, 4.528, 20.409], [4.331, 6.703, 15.838], [2.429, 0.845, 17.441], [7.78, 9.618, 16.861], [7.28, 9.389, 15.01], [8.195, 7.389, 16.726], [0.69, 9.245, 12.899], [1.765, 5.176, 13.849], [6.896, 5.944, 17.373], [7.478, 2.048, 19.448], [3.504, 5.345, 14.843], [7.79, 1.358, 14.23], [2.311, 8.886, 13.791], [4.289, 0.479, 17.355], [1.246, 8.712, 17.334], [9.287, 0.144, 20.97]]}, "run_times": ["melt and quench of 2 cells with the learned potential PET-MAD, 64 runs (172 atoms): 2,149 to 5,078 s each on 4 vCPUs (AMD EPYC, Intel Xeon).", "r²SCAN relaxation, 128 runs (172 atoms): 144 to 738 s each on 16 vCPUs (AMD EPYC, Intel Xeon).", "HSE06 single point, 4 runs (172 atoms): 580 to 1,245 s each on 16 vCPUs (AMD EPYC, Intel Xeon)."]}